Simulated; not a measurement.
{"formula": "Ca3FeRhO6", "space_group": "R-3c", "property": "altermagnetism and spin splitting", "method": {"name": "r²SCAN+U (U = 2.5 eV on Fe)", "program": "dft", "known_error": "Its classing of a given order agreed with a second analysis for all 137 antiferromagnets in our tests, so it is as sure as the calculated order and structure."}, "notes": ["These values belong to the calculated collinear order, which may well not be the real one, and another order would have others.", "The remaining notes are on the crystal's structure and ground state.", "In our tests on oxides, the gap in r²SCAN with a U missed measured ones by 0.5 eV on average, and was about as often too wide as too narrow.", "r²SCAN+U can choose the wrong magnetic order, or give one to a crystal that really has none."], "values": {"is_altermagnet": false, "largest_spin_moment_within_a_sphere_μB": 3.94}, "structure": {"cell": {"a": 9.145, "c": 10.782}, "sites": [["Ca", "18e", 0.3691, 0, 0.25], ["Fe", "6a", 0, 0, 0.25], ["Rh", "6b", 0, 0, 0], ["O", "36f", 0.0204, 0.1785, 0.3792]], "relaxed_in": "r²SCAN+U (U = 2.5 eV on Fe)", "starting_structure": "a measured one from the Crystallography Open Database"}, "ground_state": {"method": "r²SCAN+U", "program": "dft", "energy_above_hull_meV_per_atom": 10, "magnetic_order": "antiferromagnetic"}, "notes_on_the_results": {"notes": ["In the calculated order, spins are opposed in all of the Fe–Fe pairs at 5.39 Å and in 1/3 at 5.58 Å. The real crystal's pattern can be another.", "It isn't an altermagnet, since a translation takes one spin's atoms to the other's, which makes the two spins' bands the same at every k-point. None of the orders that were searched is one."]}}